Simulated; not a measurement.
{"material": "amorphous Ni₆₀B₄₀", "nominal_atomic_percent": {"B": 40.0, "Ni": 60.0}, "how_its_cells_were_made": "The learned potential PET-MAD-S 1.6 cooled 6 melts of about 100 atoms (starting temperature 2200 to 2300 K) at 60 to 64 K/ps, with its pressure corrected to DFT's, to 45% of their starting temperature, and then to 300 K in a few ps. VASP, in r²SCAN at one k-point, without spin, then relaxed each glass's atoms and volume at 0 K. So fast a quench leaves more disorder than a real glass has, and the composition may really crystallise or unmix.", "cell": "Number 3 of 6. One cell's values scatter about the glass's.", "atoms_in_the_cell": {"B": 40, "Ni": 60}, "structure": {"method": "A learned potential's quench, relaxed in r²SCAN by VASP.", "cubic_cell_side_angstrom": 9.509, "positions_angstrom": {"B": [[4.47, 7.11, 9.05], [1.35, 3.92, 5.89], [1.5, 6.99, 2.14], [2.57, 1.48, 6.67], [7.88, 6.36, 0.31], [8.98, 8.89, 0.08], [3.58, 3.26, 8.88], [2.59, 0.59, 0.71], [1.26, 0.3, 7.15], [0.02, 6.39, 3.01], [6.56, 6.76, 1.48], [6.58, 2.52, 6.8], [2.18, 7.25, 5.1], [6.45, 0.5, 3.93], [8.11, 5.17, 5.41], [2.31, 8.38, 1.23], [4.63, 8.04, 3.24], [2.72, 5.34, 1.61], [5.1, 3.39, 6.26], [2.85, 2.53, 0.97], [8.47, 2.69, 0.58], [5.97, 0.3, 0.69], [1.49, 0.56, 3.83], [9.46, 1.36, 3.15], [7.94, 5.49, 8.23], [4.64, 8.77, 6.41], [8.6, 8.34, 5.43], [2.27, 4.27, 4.49], [1.7, 6.25, 7.9], [4.24, 2.31, 3.57], [6.26, 6.18, 5.33], [8.37, 1.63, 7.11], [5.27, 3.51, 2.79], [0.44, 3.15, 8.85], [7.98, 1.69, 4.16], [3.16, 0.1, 7.53], [5.85, 4.98, 2.03], [6.47, 8.84, 7.25], [4.62, 5.28, 6.44], [8.75, 4.64, 3.74]], "Ni": [[7.96, 3.29, 8.18], [3.18, 3.37, 6.92], [2.88, 3.61, 2.73], [6.34, 8.24, 5.19], [6.61, 3.24, 0.95], [7.84, 5.34, 2.08], [4.17, 7.22, 5.14], [2.67, 2.11, 4.82], [0.36, 4.87, 7.4], [6.75, 4.49, 4.03], [2.49, 9.22, 5.54], [4.4, 6.57, 1.46], [6.64, 4.73, 6.72], [2.9, 1.19, 2.57], [7.89, 0.78, 1.24], [8.28, 2.96, 2.66], [9.06, 4.68, 0.25], [3.83, 5.35, 8.3], [0.73, 2.43, 6.92], [3.17, 7.62, 7.51], [9.3, 1.26, 8.87], [5.66, 1.47, 2.36], [0.54, 5.58, 4.92], [5.73, 6.49, 3.4], [0.86, 7.69, 6.56], [4.68, 1.32, 6.73], [2.59, 5.59, 6.15], [8.21, 3.1, 5.6], [9.41, 6.97, 8.74], [6.15, 5.53, 9.36], [4.48, 1.6, 0.19], [7.05, 8.19, 9.32], [0.86, 4.87, 2.26], [8.69, 7.63, 1.66], [0.84, 2.43, 1.39], [7.13, 0.79, 5.87], [0.62, 7.98, 4.06], [1.42, 8.9, 8.92], [8.01, 6.8, 4.15], [4.53, 0.29, 4.32], [8.53, 9.05, 7.43], [4.31, 4.29, 4.69], [0.63, 3.12, 4.11], [2.21, 1.77, 8.67], [5.56, 6.95, 7.28], [8.2, 9.3, 3.59], [4.31, 4.15, 0.97], [7.97, 6.76, 6.63], [6.75, 1.09, 8.42], [4.87, 9.0, 8.5], [2.3, 6.71, 0.23], [4.19, 8.98, 1.37], [2.75, 5.98, 3.54], [6.33, 8.57, 2.31], [5.4, 3.34, 8.25], [5.91, 2.39, 4.65], [1.97, 4.24, 0.0], [2.72, 8.37, 3.2], [0.12, 0.65, 5.34], [0.75, 0.01, 1.83]]}}, "density": {"method": "The volume that VASP's r²SCAN gave after the learned potential's quench.", "known_error": "Against 31 measured amorphous metals it was 3% high on average, and its root-mean-square error in a change was 9%.", "g_per_cm3": 7.64}, "resistivity": {"method": "Calculated by the Kubo–Greenwood formula, in r²SCAN without spin, by our plane-wave PAW DFT code, at 500 eV on a shifted 3×3×3 mesh. The formula's delta function is broadened to a half-width of 0.1 eV at 1/e of its height. The conductivity is averaged over the axes. The structure is VASP's relaxed one, with no thermal motion, so the temperature enters only by the Fermi function. Spin–orbit coupling, localisation beyond the cell, and a real sample's impurities, voids and surfaces are left out.", "known_error": "It narrowly missed our bar on 93 measured amorphous metals with under 40% of Mn, Fe and Co. It was about 10% low on average, and the root-mean-square error of the logarithm was 26% (32% among films), against 53% for one constant. By a split made afterwards, the 71 that are based on transition metals give 21% against 28%, with 83% of clearly different pairs in the right order, where our bar is 85%. All ten that measure over 300 µΩ cm came out at 0.4 to 0.7 of that. Only one of the 93 held nitrogen, and none was a boride or phosphide of an early transition metal.", "cautions": ["Some of these results are doubtful; see the notes after them."], "at_300_k_microohm_cm": 176.0, "at_other_broadenings_microohm_cm": {"0.05 eV": 228.0, "0.2 eV": 163.0, "0.4 eV": 164.0}, "notes_on_the_results": {"cautions": ["Halving or doubling the broadening changes it by over a fifth, so it isn't converged.", "Among the checked alloys that were calculated at 100 to 200 µΩ cm, one constant did as well as this method (22%), so a small difference from another such alloy may not be real."]}}, "density_of_states": {"method": "Our sums over the same levels, in r²SCAN without spin, by our plane-wave PAW DFT code, each broadened by exp(−x²/s²) with s = 0.15 eV, and counting both spins.", "known_error": "It wasn't checked against measurements. A measured Sommerfeld coefficient is larger than the bare one, by the electrons' coupling to vibrations and spins.", "at_the_fermi_level_per_ev_and_atom": 0.38}, "run_times": ["r²SCAN ground state and Kubo–Greenwood sums in our DFT code (100 atoms): 112 s on 16 vCPUs (AMD EPYC)."]}